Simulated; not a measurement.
{"formula": "Ba3Bi2FeO9", "space_group": "P-3m1", "property": "lattice thermal conductivity", "of": {"temperature_K": 300}, "method": {"name": "the phonons' Boltzmann equation with three-phonon, four-phonon and isotope scattering but none by electrons or spins, and wave-like tunnelling between branches, on forces from r²SCAN+U", "program": "The DFT code, phono3py 4.13 and FourPhonon 1.3, with our own scripts for the force constants", "known_error": "In our test on six metals, against the lattice's part in published calculations that have the electrons' scattering, three came within 15% and three were about 2 to 4 times too high, and four carbides and nitrides that we checked for their high values were 4 to 9 times too high."}, "notes": ["The crystal is taken as perfectly ordered, and any mixing of its elements on one kind of site, as in a solid solution, would usually lower the conductivity, and greatly if their masses differ widely.", "The conductivity is a mean over directions, for the perfect lattice as it is at 0 K, whether or not that survives to this temperature.", "The force constants were fitted to the forces in 44 randomly displaced supercells, without the long-range forces of Born charges, which need a gap.", "The strongest bonds set the cubic forces' share, which says little of a loosely held atom.", "The carriers' medians are weighted by the heat that each mode carries, and that of the free path needn't be the product of the other two. These medians follow whichever modes still carry the heat, so more scattering can raise them.", "Branches are counted from the lowest at each wavevector.", "The phonons' mesh has 567 wavevectors, and a listed mode's share of the heat is that of all its equivalent wavevectors together. The modes nearest Γ also stand for the longer waves that the mesh misses, so their shares, and those of the lowest frequencies, depend on the mesh. The four-phonon rates are sampled at random, so the lifetime and share of a mode that is scattered mostly that way can be far off.", "Tunnelling between branches is in the conductivity, and is left out of the shares of the heat and of the medians.", "An element's sites are numbered in the order in which the structure lists them.", "The heat capacity and the diffusivity too are the vibrations' alone.", "The supercells' electrons are smeared by 0.2 eV, which weakens any anomaly that comes from the Fermi surface.", "Wavevectors q are in the reciprocal axes of the conventional cell.", "The vibrations are calculated without spin–orbit coupling, which can shift them with such heavy atoms.", "The remaining notes are on the crystal's structure and ground state.", "A non-collinear magnetic order, of which none was calculated, may be lower.", "r²SCAN+U can choose the wrong magnetic order, or give one to a crystal that really has none."], "caution": "Some of these results are doubtful; see the notes after them.", "structure": {"cell": {"a": 5.947, "c": 7.312}, "sites": [["Ba", "1a", 0, 0, 0], ["Ba", "2d", "1/3", "2/3", 0.3386], ["Bi", "2d", "1/3", "2/3", 0.8208], ["Fe", "1b", 0, 0, 0.5], ["O", "3e", 0.5, 0, 0], ["O", "6i", 0.1606, 0.8394, 0.6595]], "relaxed_in": "r²SCAN+U (U = 2.5 eV on Fe)", "starting_structure": "a calculated one from the Alexandria database"}, "values": {"conductivity_W_per_m_K": 2.3, "conductivity_by_axis_W_per_m_K": {"a": 2.4, "b": 2.4, "c": 2.1}, "isotopically_pure_conductivity_W_per_m_K": 2.3, "conductivity_in_100_nm_grains_W_per_m_K": 2.1, "conductivity_by_axis_within_one_100_nm_grain_W_per_m_K": {"a": 2.2, "b": 2.2, "c": 1.9}, "frequency_below_which_heat_is_carried_in_100_nm_grains_cm-1": {"50%": 90, "90%": 274}, "percent_of_heat_by_the_lowest_three_branches_in_100_nm_grains": 41, "lattice_thermal_diffusivity_mm2_per_s": 0.95, "isochoric_heat_capacity_MJ_per_m3_K": 2.44, "heat_carriers": {"median_free_path_nm": 3.0, "median_speed_km_per_s": 2.7, "median_lifetime_ps": 1.5, "percent_of_heat_capacity_that_carries_half_the_heat": 3.2}, "frequency_below_which_heat_is_carried_cm-1": {"50%": 78, "90%": 266}, "percent_of_heat_by_frequency_cm-1": {"0 to 50": 31, "50 to 100": 27, "100 to 150": 16, "150 to 200": 6, "200 to 250": 7, "250 to 300": 6, "300 to 350": 2, "over 350": 4}, "percent_of_heat_by_branch": {"1": 14, "2": 16, "3": 17, "4": 2, "5": 2, "6": 2, "7 to 45": 47}, "modes_that_carry_the_most_heat": [{"branch": 3, "at": "q = (1/9, 0, 0)", "equivalent_wavevectors": 6, "frequency_cm-1": 39, "speed_km_per_s": 5.2, "lifetime_ps": 13, "percent_of_heat": 7.7}, {"branch": 2, "at": "q = (1/9, 0, 0)", "equivalent_wavevectors": 6, "frequency_cm-1": 22, "speed_km_per_s": 3.0, "lifetime_ps": 12, "percent_of_heat": 2.4}, {"branch": 1, "at": "q = (1/9, 0, 0)", "equivalent_wavevectors": 6, "frequency_cm-1": 22, "speed_km_per_s": 3.0, "lifetime_ps": 12, "percent_of_heat": 2.3}, {"branch": 3, "at": "q = (0, 1/9, 1/7)", "equivalent_wavevectors": 6, "frequency_cm-1": 51, "speed_km_per_s": 4.8, "lifetime_ps": 5.3, "percent_of_heat": 2.2}, {"branch": 2, "at": "q = (0, 1/9, 1/7)", "equivalent_wavevectors": 6, "frequency_cm-1": 29, "speed_km_per_s": 2.8, "lifetime_ps": 14, "percent_of_heat": 2.0}, {"branch": 3, "at": "q = (1/9, 1/9, 0)", "equivalent_wavevectors": 6, "frequency_cm-1": 65, "speed_km_per_s": 4.5, "lifetime_ps": 6.0, "percent_of_heat": 2.0}, {"branch": 1, "at": "q = (0, 1/9, 1/7)", "equivalent_wavevectors": 6, "frequency_cm-1": 29, "speed_km_per_s": 2.8, "lifetime_ps": 12, "percent_of_heat": 1.8}, {"branch": 3, "at": "q = (0, 0, 1/7)", "equivalent_wavevectors": 2, "frequency_cm-1": 35, "speed_km_per_s": 5.3, "lifetime_ps": 8.9, "percent_of_heat": 1.7}], "heat_capacity_weighted_anharmonic_linewidth_percent_of_frequency": 5.5, "cubic_forces_at_classical_thermal_displacements_percent_of_harmonic": 18, "four_phonon_percent_of_heat_carrying_phonons_scattering": 18, "tunnelling_percent_of_conductivity": 27}, "ground_state": {"method": "r²SCAN+U", "program": "dft", "energy_above_hull_meV_per_atom": 12, "magnetic_order": "antiferromagnetic"}, "notes_on_the_results": {"notes": ["The forces are those of the antiferromagnetic state that was calculated, at 0 K. Its spins or orbitals then have less symmetry than the crystal, so the fit averages the force constants over their domains, and misses the harmonic forces by 2.2%. Heat that the spins carry is left out, and so is their scattering of phonons. That scattering would lower the lattice's part, above all where the spins are disordered.", "In r²SCAN+U the crystal has no gap, or one of under 0.1 eV. Heat that electrons carry, which is most of a good metal's, is left out, and so is their scattering of phonons. In our test, InAs, InSb and black phosphorus, whose calculated gaps are under 0.1 eV, came within 13% of their measured conductivities. Cu, TiC and θ-TaN came within 15% of the lattice's part in published calculations that have that scattering, but W was 4 times as high. Al was about 2 to 3.5 times as high as published even without it. TiN, HfN, TaC and NbC, which were checked for their high values, were 4 to 9 times as high as published lattice parts.", "The conductivity would be 22% higher without four-phonon scattering, and 3% lower in the relaxation-time approximation.", "Our own correction for the longest sound waves, which phono3py's mesh samples poorly, gives 8% of the conductivity.", "The grains' walls are taken to scatter every phonon. The conductivity in grains includes 0.64 W/(m K) of tunnelling, which was calculated again with the walls' scattering added to the modes' widths. The values by axis within one grain include tunnelling.", "Tunnelling isn't calculated again for the mean values without four-phonon scattering and with one isotope of each element, but is held at 0.64 W/(m K).", "By the fitted force constants, the lowest optical mode at Γ is 77 cm⁻¹, moving the atoms mostly along c, with 89% of its kinetic energy on Ba (82% on Ba1); and the lowest mode of the waves that double the cell, at A, is 17 cm⁻¹, with 99% of its kinetic energy on O (65% on O2 and 35% on O1). Under 40 cm⁻¹ the fit can be off by tens of cm⁻¹, and can hide a weak instability. A mode can be low because its atoms are heavy, so these shares needn't show which atom is held most loosely. But a separate calculation by frozen waves gave 16i cm⁻¹ for the lowest mode of the waves that double the cell. So at least one of the two calculations is off there, and the conductivity may be too.", "At 300 K its phonons are strongly damped. Heat then also shifts their frequencies, which is left out, and can change the value by a third or more.", "The fitted force constants give no imaginary phonon.", "Its harmonic spectrum, by frozen waves, leaves it unsettled whether any mode is imaginary. The lowest came out at 16i cm⁻¹ at A.", "The remaining notes are on the crystal's structure and ground state.", "In its magnetic order, a distortion shifts atoms by up to 0.01 Å, which is averaged out in the structure that is given.", "The crystal comes out as a metal with its U, which suits insulators: a U favours moments, and an order of charges or orbitals that would open a gap can be missed."]}, "run_times": {"this_property": ["Drawing of randomly displaced supercells: 3 s on 4 vCPUs (AMD EPYC).", "r²SCAN+U single point, 46 runs (spin-polarised): from 61 s (90 atoms, 12 k-points) to 8.4 min (150 atoms, 18 k-points) on 16 vCPUs (AMD EPYC), summing to 2.6 h.", "r²SCAN+U single point, 2 runs (150 atoms, 40 k-points, spin-polarised): 6.5 to 7.0 min each on 32 vCPUs (AMD EPYC).", "phono3py and FourPhonon, phonon Boltzmann transport with three-phonon scattering and randomly sampled four-phonon processes, after a fit of force constants to given forces (15 atoms, 567 three-phonon q-points): 4.4 min on 16 vCPUs (AMD EPYC).", "Together these used 50 vCPU-hours."]}}